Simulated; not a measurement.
{"formula": "YNp5P6", "space_group": "C2/m", "property": "Bader charges", "method": {"name": "r²SCAN, with Bader's analysis of the density", "program": "our DFT code", "known_error": "In our tests on over 100 crystals, our DFT code's and VASP's mean charges of an element differed by 0.01 e in the median, and by about 0.3 e at most, in perchlorates, where our DFT code's match a calculation with all the electrons."}, "notes": ["A Bader charge is not an oxidation state: in a salt it's usually smaller, and in an alloy it also counts how the atoms share the space.", "Our own script averages the atoms' charges, and gives any maximum of the density on a bond between two like atoms of a non-metal or metalloid to those atoms.", "Electrons between the atoms, as in an electride, count as an atom's unless the density has a maximum there.", "The values leave out spin–orbit coupling.", "The remaining notes are on the crystal's structure and ground state.", "A partly filled 5f shell has several states in r²SCAN, and a calculation can end in one that is up to 0.1 eV per atom above the lowest, with another gap and another ranking of the magnetic orders. In our tests, r²SCAN's volumes for metals with moments on uranium, plutonium or americium ran from 6% too small to 15% too large.", "The ground state's moments on neptunium are the spins alone, without the orbital moments that spin–orbit coupling brings. The real moments on neptunium, and their order, may be quite different, and in many such metals they vanish.", "DFT can miss strong correlation in the 5f bands of neptunium, so the real states at the Fermi level may be quite different.", "r²SCAN can give a metal moments that are too large, or that the real one lacks, and can choose the wrong order."], "values": {"mean_charges_e": {"Y": 1.83, "Np": 1.63, "P": -1.66}, "mean_basin_volumes_Å3": {"Y": 15.4, "Np": 21.3, "P": 27.4}}, "structure": {"cell": {"a": 6.973, "b": 12.302, "c": 7.087, "beta": 109.84}, "sites": [["Y", "2a", 0, 0, 0], ["Np", "2d", 0, 0.5, 0.5], ["Np", "4g", 0, 0.3326, 0], ["Np", "4h", 0, 0.166, 0.5], ["P", "4i", 0.2505, 0, 0.7509], ["P", "8j", 0.2499, 0.3338, 0.7509]], "relaxed_in": "r²SCAN", "starting_structure": "a calculated one from the Alexandria database"}, "ground_state": {"method": "r²SCAN", "program": "our DFT code", "energy_above_hull_meV_per_atom": 0, "magnetic_order": "ferromagnetic"}, "notes_on_the_results": {"notes": ["The remaining notes are on the crystal's structure and ground state.", "Spin–orbit coupling takes the ground state's density of states at the Fermi level from 0.23 to 0.32 per eV per atom."]}, "run_times": {"this_property": ["Our DFT code, r²SCAN single point with Bader charges (12 atoms, 288 k-points, spin-polarised): 4.0 min on 16 vCPUs (Intel Xeon)."]}}